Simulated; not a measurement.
{"formula": "Sr2Ni4SnSb3", "space_group": "P-4m2", "property": "orbital make-up of the electronic states", "method": {"name": "r²SCAN, with Löwdin's projections of the states", "program": "our DFT code", "known_error": "In our tests on 61 crystals, our DFT code and VASP agreed within 0.05 eV on a centre and 1 point on a share nine times in ten, but another choice of orbitals often changes a share by 10 to 60% of itself, and typically moves a centre by 0.1 eV, or by 0.3 for an early metal's d and 0.7 for a metal's p."}, "notes": ["Our DFT code projects the states on free atoms' orbitals, made orthogonal by Löwdin's method, and our own script averages over energy, so counts and shares are approximate.", "A shell's centre is the mean energy of the middle 80% of its filled states, over all its element's atoms, and its marks are the means around their 10% and 90% points. Its count includes its share of the bonds, so a formally empty shell has one too.", "Energies are from the Fermi level, and states are counted down to −12 eV, or −17 for Sn 5s, Sn 5p, Sb 5s and Sb 5p. A shell may have gaps between its marks, so its centre is a mean and needn't be a level. Weight in a distant band can pull a mark far out, and the centre too.", "Densities of states are of both spins, and are converged to about 5%, except beside narrow peaks and in dips. Those at the Fermi level are averaged over about 0.1 eV, so beside a steep edge they take in its tail.", "The rest of the states lies in shells that aren't named, such as most elements' outer s, or in no orbital, as between the atoms. Most metals' empty p shells aren't projected on, so their neighbours' counts and shares take in part of that weight.", "The empty d shell of Sr is projected on for the shares, and not for the counts.", "The d shell of Sr is wide enough to take in part of the neighbours' states, so its weight at the Fermi level can be too high.", "These states are calculated without spin–orbit coupling, which would split Sb 5p and Sn 5p."], "structure": {"cell": {"a": 4.464, "c": 10.309}, "sites": [["Sr", "2g", 0, 0.5, 0.2414], ["Ni", "1a", 0, 0, 0], ["Ni", "1b", 0.5, 0.5, 0], ["Ni", "2g", 0, 0.5, 0.6266], ["Sn", "1c", 0.5, 0.5, 0.5], ["Sb", "1d", 0, 0, 0.5], ["Sb", "2g", 0, 0.5, 0.8761]], "relaxed_in": "r²SCAN", "starting_structure": "a calculated one from the Alexandria database"}, "values": {"filled_shells": {"Ni 3d": {"electrons_per_atom": 9.0, "centre_eV": -1.75, "lower_mark_eV": -3.1, "upper_mark_eV": -0.8}, "Sn 5s": {"electrons_per_atom": 1.6, "centre_eV": -7.54, "lower_mark_eV": -10.3, "upper_mark_eV": -2.8}, "Sn 5p": {"electrons_per_atom": 3.1, "centre_eV": -3.17, "lower_mark_eV": null, "upper_mark_eV": -0.6}, "Sb 5s": {"electrons_per_atom": 1.7, "centre_eV": -9.96, "lower_mark_eV": -11.1, "upper_mark_eV": -5.8}, "Sb 5p": {"electrons_per_atom": 3.9, "centre_eV": -3.47, "lower_mark_eV": -5.5, "upper_mark_eV": -0.9}}, "states_at_the_fermi_level_per_eV_per_atom": 0.54, "mean_states_per_eV_per_atom_in_ranges_from_the_fermi_level": {"−1.5 to 0 eV": 1.08, "−0.3 to 0 eV": 0.63, "0 to 0.3 eV": 0.51, "0 to 1.5 eV": 0.36}, "shares_at_the_fermi_level_percent": {"Ni 3d": 48, "Sb 5p": 22, "Sr 4d": 13, "Sn 5p": 6, "Sb 5s": 2, "Sn 5s": 2, "the rest": 7}, "states_at_the_fermi_level_per_eV_per_atom_of_its_element": {"Sr 4d": 0.36, "Ni 3d": 0.64, "Sn 5s": 0.097, "Sn 5p": 0.31, "Sb 5s": 0.044, "Sb 5p": 0.4}}, "ground_state": {"method": "r²SCAN", "program": "our DFT code", "energy_above_hull_meV_per_atom": 23, "magnetic_order": "none"}, "notes_on_the_results": {"notes": ["Part of Sn 5p lies far down, among the s bands, which pull its lower mark down to −7.5 eV, so that isn't given as a value.", "Within 1.5 eV of the Fermi level the density of states, per eV and atom and averaged over about 0.1 eV, is highest (2.82) at the lower end of that range. Within 1.5 eV of the Fermi level it is lowest (0.21) at the upper end of that range."]}, "run_times": {"this_property": ["Our DFT code, r²SCAN single point with density of states, 2 runs (10 atoms, 256 k-points, 1,575-point k-mesh for the density of states): 36 to 50 s each on 16 vCPUs (AMD EPYC).", "Of these, the runs added for the analysis of the shells (methods run: r²SCAN) used 9.6 vCPU-minutes.", "Of these, the runs added for the analysis of the Fermi level (methods run: r²SCAN) used 13 vCPU-minutes.", "A calculation may also rest on runs that weren't added for it."]}}